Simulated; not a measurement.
{"formula": "ScRh4Ge6", "space_group": "I-42m", "property": "electric field gradients and quadrupole couplings", "method": {"name": "r²SCAN", "program": "dft", "known_error": "In our tests on 74 crystals, 83 quadrupole couplings of various elements lay typically 10% from the measured ones, and within 25% four times in five, though small ones can be far off."}, "notes": ["The gradients are for atoms at rest. Vzz is the tensor's principal value of largest size. A coupling is the size of eQVzz/h, for the isotope's tabulated quadrupole moment Q (Stone, IAEA, INDC(NDS)-0833, 2021). A site's number counts its element's sites in the structure's order."], "caution": "Some of these results are doubtful; see the notes after them.", "structure": {"cell": {"a": 6.488, "c": 8.94}, "sites": [["Sc", "2a", 0, 0, 0], ["Rh", "8i", 0.1895, 0.1895, 0.4196], ["Ge", "4c", 0, 0.5, 0], ["Ge", "8i", 0.1586, 0.1586, 0.7032]], "relaxed_in": "r²SCAN", "starting_structure": "a calculated one from the Alexandria database"}, "values": {"sites": {"Sc": {"Vzz_1e21_V_per_m2": 4.25, "asymmetry": 0.0, "Vzz_axis": "along c", "isotope": "45Sc", "quadrupole_coupling_size_MHz": 22.6, "highest_NQR_line_MHz": 4.84}, "Rh": {"Vzz_1e21_V_per_m2": -4.1, "asymmetry": 0.63}, "Ge1": {"Vzz_1e21_V_per_m2": 20.3, "asymmetry": 0.12, "isotope": "73Ge", "quadrupole_coupling_size_MHz": 96.1, "highest_NQR_line_MHz": 16.0}, "Ge2": {"Vzz_1e21_V_per_m2": -14.6, "asymmetry": 0.13, "isotope": "73Ge", "quadrupole_coupling_size_MHz": 69.3, "highest_NQR_line_MHz": 11.5}}}, "ground_state": {"method": "r²SCAN", "program": "dft", "energy_above_hull_meV_per_atom": 65, "magnetic_order": "none"}, "notes_on_the_results": {"notes": ["At Rh, Ge1 and Ge2, a coarser mesh of k-points may change the gradient by up to a quarter, or by 0.04 × 10²¹ V/m² where it is small."]}, "run_times": {"this_property": ["r²SCAN single point with electric field gradients (11 atoms, 10×10×10 k-mesh): 15 s on 16 vCPUs (AMD EPYC).", "r²SCAN single point with electric field gradients (11 atoms, 8×8×8 k-mesh): 60 s on 4 vCPUs (Intel Xeon).", "Together these used 8.0 vCPU-minutes."]}}